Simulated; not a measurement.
{"formula": "MgRuTaO6", "space_group": "P4_2nm", "property": "magnetocrystalline anisotropy and orbital moments", "method": {"name": "r²SCAN with spin–orbit coupling, in the projected form, by second variation, without the spins' canting", "program": "dft", "known_error": "On insulators with first-row d³ or high-spin d⁵ ions in our tests, it missed the measured anisotropy by up to 0.35 meV per magnetic atom. On eight of those in the DFT code, second variation missed by up to 0.13 meV, which was half of that crystal's measured value, and gave the wrong sign for one with a tiny anisotropy. r²SCAN has no unique form for spins that can tilt. On 60 random magnets with small cells, in the DFT code but with older PAW data and coarser k-meshes, the spin–orbit part in its multicollinear form, which we trust less, differed from the projected form's by a median of 21%, and had the other sign for 6."}, "notes": ["With so heavy an element, second variation can be a third off a self-consistent result.", "With 4d and 5d ions we have set three insulators against measurements, whose sizes are uncertain by a factor of two or three. For SrRu₂O₆ and NaOsO₃ r²SCAN gave the measured easy axis, but a smaller size, by up to about five times, or fifteen with canting left out. For (NH₄)₂ReF₆, with rubidium standing in for its ammonium, it gave about twice the size that a powder's susceptibility suggests, and the other sign.", "The anisotropy is for 0 K, and includes the dipolar energy. We haven't tested the orbital moments against measurements.", "An element's sites are numbered as they come in the structure.", "The remaining notes are on the crystal's structure and ground state.", "The magnetic orders were compared without spin–orbit coupling, which is strong on Ru, and can change which is lowest.", "r²SCAN can choose the wrong magnetic order, or give one to a crystal that really has none."], "caution": "The crystal's structure or ground state is in some doubt; see the notes after the results.", "structure": {"cell": {"a": 4.679, "c": 9.084}, "sites": [["Mg", "2a", 0, 0, 0], ["Ru", "2a", 0, 0, 0.331], ["Ta", "2a", 0, 0, 0.6683], ["O", "4c", 0.1886, 0.1886, 0.4959], ["O", "4c", 0.199, 0.199, 0.1752], ["O", "4c", 0.2049, 0.2049, 0.8234]], "relaxed_in": "r²SCAN", "starting_structure": "a calculated one from the Alexandria database"}, "values": {"anisotropy_constant_MJ_per_m3": -0.94, "anisotropy_energy_meV_per_magnetic_atom": -0.59, "easy_plane_at_right_angles_to": "c", "direction_is_clear_of_the_known_error": true, "orbital_moments_μB": {"spins along c": {"Ru": -0.014, "O1": 0.002, "O2": 0.0, "O3": 0.006}, "spins along a": {"Ru": -0.022, "O1": 0.004, "O2": 0.005, "O3": 0.001}}}, "ground_state": {"method": "r²SCAN", "program": "dft", "energy_above_hull_meV_per_atom": 35, "magnetic_order": "antiferromagnetic"}, "notes_on_the_results": {"notes": ["In the calculated order, spins are opposed in all of the Ru–Ru pairs at 4.68 Å and in half at 5.62 Å. The real crystal's pattern can be another.", "Spin–orbit coupling is added to the collinear state by second variation. In r²SCAN the spin moments within atomic spheres are Ru ±1.54, O1 ±0.12, O2 ±0.10, O3 ±0.07 μB. Without spin–orbit coupling, and on a rough k-mesh, the gap is about 1.2 eV.", "The spins lie in the plane at right angles to c. Along c they cost 0.59 meV per magnetic atom more, so K = −0.94 MJ/m³.", "In meV per magnetic atom, the energy along a less that along c is made of −0.60 from spin–orbit coupling in second variation and +0.01 from the dipolar fields between the atoms (without a sample's shape). Half the change in each element's spin–orbit energy is Mg +0.00, Ru −0.52, Ta −0.03, O −0.04. That splits what two elements cause together equally between them, and would add up to the first part if second order were exact.", "Orbital moments are means over a site's atoms, projected on orthogonalised (Löwdin) atomic orbitals, in second variation, and positive where parallel to the atom's spin.", "The dipolar part is summed over the spin density of the run without spin–orbit coupling. It leaves out each atom's field on itself, taking an atom to be all the points that lie nearest to it.", "In its projected form, r²SCAN sees the spin density only along the direction that is being tested, so a tilt of the spins away from that direction has no exchange field. Symmetry lets the spins cant when they lie along some of these directions. The projected form leaves out the energy of that canting, which can exceed the whole anisotropy, and reverse its sign. Second variation in the multicollinear form, which includes canting but can also give an ion a false anisotropy, above all one of spin ½, would make the whole energy along a less that along c −0.64 meV per magnetic atom, in place of −0.59.", "The finest k-mesh has 256 points, with a smearing of 0.05 eV. The directions are compared by their free energies at that smearing. The PAW data and the cutoff, of 594 eV, are the defaults of the DFT code.", "The remaining notes are on the crystal's structure and ground state.", "Without a U, the gap in r²SCAN of a compound with moments on an open d shell can be several times too narrow."]}, "run_times": {"this_property": ["r²SCAN single point (36 atoms, 32 k-points, spin-polarised): 14 s on 8 vCPUs (Intel Xeon).", "NumPy and SciPy, dipolar sum over the spin density: 12 s on 8 vCPUs (Intel Xeon).", "r²SCAN single point with force-theorem magnetic anisotropy, continued from the converged state, 3 runs (36 atoms, 32 k-points, spin-polarised): from 59 s to 3.5 min (256-point k-mesh for the non-self-consistent bands) on 8 vCPUs (Intel Xeon), summing to 7.4 min.", "Together these used 63 vCPU-minutes."]}}